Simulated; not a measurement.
{"formula": "RbNaAgBi", "space_group": "P2_1/m", "property": "effective masses", "method": {"name": "r²SCAN+rVV10 without spin–orbit coupling or phonons, as the bare bands' conductivity masses, averaged over each edge's carriers at 300 K", "program": "The DFT code and BoltzTraP2 26.3.1", "known_error": "Without spin–orbit coupling, masses in compounds of Tl, Pb, Bi, Po or At can be far off, and in our tests on two lead chalcogenides were about four times the measured ones or more."}, "notes": ["A carrier's mass is the harmonic mean over directions.", "The distance to the next band is the least at one k-point, among the states within 0.1 eV of the edge.", "Spin–orbit coupling on its heavy atoms can change the masses markedly.", "Coordinates of k are in the reciprocal axes of the conventional cell.", "The remaining notes are on the crystal's structure and ground state.", "With spin–orbit coupling a gap in r²SCAN+rVV10 is usually too narrow, so it needn't be nearer the real one than the gap without."], "caution": "The crystal's structure or ground state is in some doubt; see the notes after the results.", "values": {"electron_mass_mₑ": 0.28, "electron_masses_by_direction_mₑ": {"along b": 0.13, "along a": 0.62, "normal to the ab plane": 0.78}, "electron_density_of_states_mass_mₑ": 0.48, "effective_density_of_conduction_states_at_300_K_per_cm3": 8.4e+18, "conduction_bottom_at": "near k = (0.03, 0, 0.03)", "distance_to_the_next_conduction_band_eV": 0.07, "hole_mass_mₑ": 1.5, "hole_masses_by_direction_mₑ": {"at 4° from a": 0.98, "at 4° from the normal to the ab plane": 1.8, "along b": 2.2}, "hole_density_of_states_mass_mₑ": 2.4, "effective_density_of_valence_states_at_300_K_per_cm3": 9.2e+19, "valence_top_at": "zone-boundary point k = (0, 0, 0.5)", "distance_to_the_next_valence_band_eV": 0.03}, "structure": {"cell": {"a": 5.982, "b": 5.886, "c": 7.592, "beta": 105.35}, "sites": [["Rb", "2e", 0.4233, 0.25, 0.8205], ["Na", "2e", 0.8034, 0.25, 0.5082], ["Ag", "2a", 0, 0, 0], ["Bi", "2e", 0.2261, 0.25, 0.3055]], "relaxed_in": "r²SCAN+rVV10", "starting_structure": "a calculated one from the Open Quantum Materials Database"}, "ground_state": {"method": "r²SCAN+rVV10", "program": "dft", "energy_above_hull_meV_per_atom": 13, "magnetic_order": "none"}, "notes_on_the_results": {"notes": ["The remaining notes are on the crystal's structure and ground state.", "At its size, the gap in r²SCAN+rVV10 is typically 20 to 40% too narrow, by our tests, and can be under half the real one."]}, "run_times": {"this_property": ["r²SCAN+rVV10 single point with band energies, 6 runs (8 atoms, 90 k-points): from 5 s (bands at 63 k-points) to 14 s (bands at 248 k-points) on 16 vCPUs, summing to 58 s.", "r²SCAN+rVV10 single point with band energies (8 atoms, 90 k-points, bands at 1 k-point): 15 s on 4 vCPUs (Intel Xeon).", "BoltzTraP2, band interpolation and Boltzmann transport (8 atoms, 6 bands, 727 irreducible k-points): 31 s on 4 vCPUs (AMD EPYC).", "Together these used 19 vCPU-minutes."]}}